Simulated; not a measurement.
{"formula": "InAs", "space_group": "F-43m", "property": "the optical frequencies, with the atoms that move in each", "method": {"name": "lattice dynamics at Γ, starting from the crystal as relaxed in PBE+D3", "program": "our DFT code", "run_in": "PBE+D3", "as_run": ["Our DFT code calculated the vibrations at Γ by perturbation theory in PBE+D3, for the relaxed crystal."], "in_general": "The harmonic frequencies at the zone centre of the primitive cell are calculated in the ground state's own method and magnetic order, for a metal or an insulator. They leave out the longitudinal shift, anharmonicity and the rest of the zone, so they can't show that a crystal is stable. Against 15 or more crystals' measurements, r²SCAN's and HSE06's highest frequency was typically 2 or 3% off, more if soft. Our DFT code gives the force constants, or VASP the forces on displaced atoms, from which our own scripts take them. The scripts impose the crystal's symmetry and the acoustic sum rule, and find the modes."}, "notes": ["Our DFT code calculated the vibrations at Γ by perturbation theory in PBE+D3, for the relaxed crystal."], "structure": {"cell": {"a": 6.111}, "sites": [["In", "4a", 0, 0, 0], ["As", "4c", 0.25, 0.25, 0.25]], "relaxed_in": "PBE+D3", "starting_structure": "a measured one from the Crystallography Open Database"}, "values": {"lowest_optical_vibration_at_Γ_in_cm⁻¹": 209, "highest_vibration_at_Γ_without_the_longitudinal_shift_in_cm⁻¹": 209}, "notes_on_the_results": {"notes": ["Optical vibrations at Γ in cm⁻¹: 209 (×3). Its kinetic energy is 61% As and 39% In.", "Each element's frequency in cm⁻¹, if one of its atoms moved in every primitive cell, all in step, with the other atoms held, as a root mean square over sites and directions: In 131 and As 163. The root mean square of all the frequencies at Γ, with the three acoustic ones as zero, is 148 cm⁻¹."]}, "run_times": {"this_calculation": ["Our DFT code, PBE+D3 DFPT Γ-point phonons with their ground state (2 atoms, 15×15×15 k-mesh): 23 s on 4 vCPUs (Intel Xeon)."]}}